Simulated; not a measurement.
{"material": "amorphous Al₅₁Hf₂₉Ti₂₀ oxide", "family": "amorphous high-κ oxides", "design": {"base": "Al", "second": "Hf", "second_percent": 29, "third": "Ti", "third_percent": 20, "fourth": null, "fourth_percent": 0, "nitrogen": 0}, "nominal_atomic_percent": {"Al": 18.58, "Hf": 10.56, "O": 63.57, "Ti": 7.29}, "method": "One cell of this glass, which learned potentials quenched from the melt and DFT then relaxed. One cell's values scatter about the glass's. Springs kept the hot anions from pairing. So fast a quench leaves more disorder than a real glass has, and the composition may really crystallise or unmix. VASP then calculated the cells in r²SCAN+rVV10 at one k-point, without spin. A cell counts as relaxed if no force is over 0.15 eV/Å. A learned potential proposes how the ions follow a strain or a field, and directions in which it slides are pinned. That can leave one cell's modulus a fifth too high. The moduli are Voigt's averages, an upper bound. Neighbours are counted within 1.32 times the cation's usual distance to its three nearest anions, and their means are over the cations. The mean bond length averages each kind of bond's median. The formation energy is from the elements' crystals and molecules, whose runs had their own cutoff and k-meshes, with no correction. The electrons' responses are plain r²SCAN's. The spectrum is of independent electrons on a finer mesh, with the empty bands raised by HSE06's shift. Tauc's line is fitted where α is 30,000 to 200,000 per cm, and no gap is given where it ends well below the cells' lowest transitions. The index is at 633 nm, from ε∞ in a finite field, with that spectrum's dispersion.", "check_against_measurements": {"summary": "Against measurements on dense films and bulk glasses of oxides and oxynitrides, this method's mean error, and its root-mean-square error in a change, were: density 1% low and 5% (45 cases); Young's modulus 18% low and 21% (29 cases); index 1% high and 3% (34 cases); dielectric constant κ 3% low and 37% (76 cases); Tauc gap 13% low and 23% (31 cases, and 1 with no value). Over amorphous materials of all sorts, they were 1% high and 2% for 50 bond lengths, and 1% high and 13% for 53 coordination numbers. No formation energy or thermal conductivity was compared.", "properties": {"density": {"bar": "met", "least_change_taken_as_resolved": "12%"}, "Young's modulus": {"bar": "missed, with an error in a change of 21% (23% among films), against a bar of 11% and 64% for predicting no change", "least_change_taken_as_resolved": "26%"}, "refractive index": {"bar": "missed, with an error in a change of 4.1% among films, against a bar of 3.5% and 19% for predicting no change", "least_change_taken_as_resolved": "7%"}, "dielectric constant κ": {"bar": "missed, with an error in a change of 37% (45% among films), against a bar of 15% and 90% for predicting no change", "least_change_taken_as_resolved": "57%"}, "Tauc gap": {"bar": "missed, with an error in a change of 23%, against a bar of 9% and 39% for predicting no change", "least_change_taken_as_resolved": "26%"}, "mean bond length": {"bar": "missed, with an error in a change of 2.7% among films, against a bar of 2% and 22% for predicting no change", "least_change_taken_as_resolved": "4%"}, "mean coordination number": {"bar": "missed, with an error in a change of 13% (15% among films), against a bar of 10% and 69% for predicting no change", "least_change_taken_as_resolved": "17%"}}}, "atoms_in_the_cell": {"Al": 18, "Hf": 11, "O": 63, "Ti": 7}, "density_g_per_cm3": 5.672, "youngs_modulus_gpa": 171.187, "mean_coordination": 5.639, "mean_bond_length_angstrom": 1.961, "formation_energy_ev_per_atom": -3.406, "static_dielectric_constant": 14.24, "refractive_index": 1.986, "tauc_gap_ev": 4.278, "bulk_modulus_gpa": 147.362, "shear_modulus_gpa": 65.519, "electronic_dielectric_constant": 3.821, "hse06_gap_between_levels_at_gamma_ev": 4.354, "failures": [], "structure_from_the_learned_potential": {"cubic_cell_side_angstrom": 10.368, "positions_angstrom": {"Al": [[1.91, 6.229, 6.615], [4.747, 5.173, 5.432], [8.368, 4.164, 7.323], [3.908, 7.779, 5.714], [3.75, 10.102, 7.379], [0.723, 8.372, 3.335], [2.87, 4.701, 9.123], [5.51, 4.65, 8.785], [5.0, 0.029, 0.992], [3.651, 7.768, 1.991], [0.524, 4.274, 5.651], [3.268, 10.158, 3.624], [6.693, 7.834, 10.048], [4.576, 2.849, 3.839], [7.493, 3.732, 4.791], [9.806, 2.067, 4.632], [4.862, 2.969, 0.705], [8.961, 7.821, 1.544]], "Hf": [[3.812, 7.771, 9.173], [6.663, 5.561, 2.372], [8.812, 9.652, 8.979], [2.033, 0.839, 9.815], [1.194, 6.042, 1.398], [1.894, 2.626, 2.822], [6.6, 1.666, 7.759], [2.816, 2.624, 6.706], [7.809, 2.543, 0.218], [9.001, 6.639, 4.635], [6.274, 8.47, 3.974]], "O": [[7.943, 5.568, 6.154], [5.275, 8.941, 10.285], [6.107, 2.946, 9.305], [4.313, 9.094, 4.585], [8.386, 1.147, 1.642], [8.737, 2.796, 8.455], [2.934, 9.637, 8.912], [8.082, 8.871, 0.353], [10.092, 9.23, 2.098], [1.689, 1.203, 1.355], [0.404, 6.0, 5.505], [1.412, 4.595, 10.104], [1.68, 9.652, 4.144], [2.327, 0.472, 6.58], [1.255, 4.456, 2.507], [5.558, 6.933, 5.321], [5.992, 1.562, 1.304], [0.115, 1.593, 3.061], [6.062, 9.751, 2.426], [5.4, 5.303, 7.073], [5.775, 1.66, 4.103], [7.3, 5.152, 8.519], [7.762, 7.475, 3.032], [10.034, 9.198, 7.305], [7.595, 10.05, 4.333], [3.8, 3.619, 8.056], [7.437, 6.512, 0.686], [7.782, 7.735, 8.522], [0.158, 10.209, 9.958], [3.252, 6.142, 5.444], [4.717, 1.168, 7.26], [6.511, 3.927, 1.298], [10.044, 6.943, 0.24], [3.87, 3.571, 5.313], [6.994, 3.134, 6.47], [9.333, 3.533, 5.782], [5.815, 4.39, 4.115], [7.633, 10.329, 7.174], [10.031, 8.456, 4.819], [10.027, 2.244, 0.219], [9.965, 0.612, 5.578], [7.539, 0.803, 9.441], [2.131, 7.371, 2.794], [3.602, 9.571, 1.956], [3.942, 1.346, 0.046], [1.196, 2.864, 4.872], [4.529, 8.523, 7.237], [9.781, 5.083, 8.224], [4.313, 4.546, 10.202], [3.882, 3.26, 2.241], [8.16, 2.3, 3.975], [3.253, 1.493, 3.896], [7.694, 7.95, 5.725], [2.714, 6.302, 8.27], [2.097, 8.089, 6.366], [1.46, 2.274, 8.54], [10.105, 6.842, 2.751], [8.185, 5.009, 3.636], [2.964, 7.053, 0.502], [8.973, 4.383, 0.224], [1.666, 4.374, 6.949], [5.162, 7.031, 2.579], [5.516, 6.723, 9.093]], "Ti": [[0.047, 3.421, 9.293], [8.637, 9.659, 5.817], [1.023, 9.568, 6.01], [10.135, 0.636, 1.494], [6.739, 6.683, 7.105], [8.809, 5.86, 9.623], [6.988, 1.006, 3.024]]}}, "structure_relaxed_by_dft": {"cubic_cell_side_angstrom": 10.355, "positions_angstrom": {"Al": [[1.905, 6.225, 6.613], [4.74, 5.174, 5.408], [8.352, 4.158, 7.299], [3.897, 7.768, 5.701], [3.754, 10.093, 7.374], [0.714, 8.364, 3.338], [2.865, 4.691, 9.12], [5.492, 4.628, 8.758], [5.001, 0.03, 0.994], [3.643, 7.763, 1.993], [0.535, 4.266, 5.648], [3.256, 10.15, 3.62], [6.682, 7.819, 10.032], [4.571, 2.846, 3.835], [7.481, 3.735, 4.779], [9.789, 2.067, 4.63], [4.86, 2.963, 0.701], [8.948, 7.813, 1.55]], "Hf": [[3.801, 7.765, 9.162], [6.647, 5.556, 2.365], [8.804, 9.638, 8.974], [2.031, 0.835, 9.807], [1.197, 6.042, 1.403], [1.888, 2.622, 2.828], [6.611, 1.664, 7.756], [2.83, 2.612, 6.699], [7.8, 2.538, 0.23], [8.987, 6.628, 4.637], [6.267, 8.467, 3.961]], "O": [[7.924, 5.556, 6.141], [5.268, 8.928, 10.269], [6.102, 2.939, 9.298], [4.303, 9.08, 4.568], [8.378, 1.134, 1.639], [8.722, 2.787, 8.428], [2.93, 9.622, 8.903], [8.071, 8.855, 0.353], [10.072, 9.219, 2.105], [1.688, 1.203, 1.36], [0.401, 5.992, 5.501], [1.397, 4.598, 10.089], [1.664, 9.653, 4.141], [2.33, 0.471, 6.574], [1.263, 4.46, 2.515], [5.551, 6.923, 5.301], [5.989, 1.56, 1.304], [0.114, 1.587, 3.064], [6.063, 9.739, 2.415], [5.395, 5.293, 7.048], [5.765, 1.652, 4.1], [7.288, 5.134, 8.502], [7.751, 7.462, 3.02], [10.011, 9.177, 7.298], [7.596, 10.036, 4.322], [3.813, 3.62, 8.055], [7.421, 6.492, 0.673], [7.778, 7.718, 8.51], [0.161, 10.189, 9.95], [3.243, 6.133, 5.44], [4.716, 1.174, 7.265], [6.522, 3.913, 1.301], [10.025, 6.934, 0.245], [3.873, 3.572, 5.307], [6.984, 3.129, 6.453], [9.322, 3.535, 5.766], [5.805, 4.385, 4.099], [7.61, 10.308, 7.171], [10.013, 8.446, 4.822], [10.016, 2.238, 0.213], [9.94, 0.616, 5.586], [7.538, 0.805, 9.441], [2.125, 7.375, 2.802], [3.595, 9.566, 1.953], [3.94, 1.344, 0.045], [1.197, 2.85, 4.873], [4.527, 8.511, 7.224], [9.766, 5.077, 8.196], [4.313, 4.547, 10.199], [3.88, 3.249, 2.237], [8.149, 2.309, 3.958], [3.246, 1.495, 3.908], [7.671, 7.935, 5.719], [2.708, 6.292, 8.264], [2.097, 8.084, 6.358], [1.471, 2.276, 8.537], [10.092, 6.828, 2.754], [8.171, 5.006, 3.625], [2.959, 7.037, 0.509], [8.965, 4.373, 0.205], [1.68, 4.367, 6.941], [5.152, 7.024, 2.573], [5.514, 6.72, 9.056]], "Ti": [[0.039, 3.417, 9.269], [8.619, 9.638, 5.816], [1.014, 9.564, 6.002], [10.131, 0.639, 1.497], [6.711, 6.675, 7.095], [8.8, 5.86, 9.597], [6.988, 1.008, 3.021]]}}, "run_times": ["melt and quench on the learned potential PET-MAD-S 1.6 (with VASP's single points, to correct its pressure), 6 runs (96 to 99 atoms): 5,063 to 6,967 s each on 4 vCPUs (AMD EPYC).", "r²SCAN+rVV10 relaxation in VASP, 6 runs (96 to 99 atoms): 294 to 1,549 s each on 16 vCPUs (AMD EPYC, Intel Xeon).", "r²SCAN response to a field in VASP, 4 runs (96 to 99 atoms): 639 to 1,343 s each on 16 vCPUs (AMD EPYC, Intel Xeon).", "r²SCAN+rVV10 force constants in VASP, 4 runs (96 to 99 atoms): 699 to 1,108 s each on 16 vCPUs (AMD EPYC, Intel Xeon).", "r²SCAN+rVV10 elastic constants in VASP, 6 runs (96 to 99 atoms): 938 to 1,417 s each on 16 vCPUs (AMD EPYC, Intel Xeon).", "HSE06 levels in VASP, 4 runs (96 to 99 atoms): 144 to 185 s each on 16 vCPUs (AMD EPYC, Intel Xeon).", "r²SCAN optical spectrum in VASP, 4 runs (96 to 99 atoms): 514 to 1,039 s each on 16 vCPUs (AMD EPYC, Intel Xeon)."]}